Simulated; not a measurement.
{"formula": "TiVSe4", "space_group": "C2/m", "property": "relaxed structure and formation energy", "method": {"name": "r²SCAN+rVV10", "program": "dft", "known_error": "On layered crystals in our tests, it missed measured formation enthalpies by 0.08 eV per atom and volumes by 1.9% on average. Its competing phases and elements may have used any of our builds. Put on one zero, their energies agreed within 0.13 meV per atom in nine of ten, but about one magnetic run in fifty ended in another state."}, "notes": ["A learned potential took the relaxation's first steps, and DFT finished it. No distortion of lower symmetry was looked for, except any that an order of spins or orbitals brings, so the crystal may be unstable against one.", "The hull is built from a list of measured and predicted phases of these elements, in the same method. Most of those were relaxed by a learned potential and then loosely by DFT, which in a few left the potential's cell as it was.", "In our tests the cohesive energies of 22 transition metals missed by 0.4 eV per atom on average, and a compound carries its elements' errors in proportion.", "The states at the Fermi level are averaged over about 0.1 eV.", "A label such as Se1 counts that element's sites, in the structure's order.", "The formation energy is relative to ω-Ti (lower in r²SCAN+rVV10 than its usual form), bcc V and trigonal Se.", "Without a U, r²SCAN+rVV10 can turn an insulating sulfide or selenide with moments into a metal, as r²SCAN did GaV₄S₈ in our tests, though most such metals had no gap in HSE06 either.", "r²SCAN+rVV10 can give a metal moments that are too large, or that the real one lacks, and can choose the wrong order."], "caution": "Some of these results are doubtful; see the notes after them.", "structure": {"cell": {"a": 13.585, "b": 3.466, "c": 6.025, "beta": 116.16}, "sites": [["Ti", "2a", 0, 0, 0], ["V", "2d", 0, 0.5, 0.5], ["Se", "4i", 0.1249, 0, 0.462], ["Se", "4i", 0.3734, 0, 0.0411]], "relaxed_in": "r²SCAN+rVV10", "before_relaxation": {"source": "a calculated one from the Alexandria database", "space_group": "C2/m", "cell": {"a": 14.521, "b": 3.45, "c": 5.993, "beta": 114.02}, "sites": [["Ti", "2a", 0, 0, 0], ["V", "2d", 0, 0.5, 0.5], ["Se", "4i", 0.1172, 0, 0.4539], ["Se", "4i", 0.3812, 0, 0.0524]]}}, "values": {"formation_energy_eV_per_atom": -1.068, "energy_above_hull_meV_per_atom": 12, "cohesive_energy_eV_per_atom": 4.51, "band_gap_eV": 0.0, "states_at_fermi_level_per_eV_per_atom": 0.27, "unenhanced_sommerfeld_coefficient_mJ_per_K2_per_mol_of_atoms": 0.63, "density_g_per_cm3": 5.41, "volume_Å3_per_atom": 21.22, "magnetic_order": "ferromagnetic", "kind_of_order_is_decided_in_this_method": false, "net_moment_μB_per_formula_unit": 1.19, "dimensions_of_bonding": 2, "is_polar": false, "nearest_neighbours_Å": {"V–Se": 2.51, "Ti–Se": 2.53}, "neighbours": {"Ti": "6 Se (4 at 2.53 and 2 at 2.54 Å) [TiSe₆ octahedron, angles 86 to 94°]", "V": "6 Se (4 at 2.51 and 2 at 2.53 Å) [VSe₆ octahedron, angles 86 to 94°]", "Se1": "2 V at 2.51 Å and 1 Ti at 2.54 Å", "Se2": "2 Ti at 2.53 Å and 1 V at 2.53 Å"}, "shortest_distances_of_other_pairs_Å": {"Ti–Ti": 3.47, "V–V": 3.47, "Ti–V": 3.48}, "lowest_mixture_of_other_formulas": [{"formula": "TiSe2", "space_group": "P-3m1", "share_of_atoms": 0.5, "formation_energy_eV_per_atom": -1.304, "structure_is_from": "the Materials Project"}, {"formula": "V5Se8", "space_group": "C2/m", "share_of_atoms": 0.374, "formation_energy_eV_per_atom": -0.987, "structure_is_from": "the Materials Project"}, {"formula": "V2Se9", "space_group": "C2/c", "share_of_atoms": 0.126, "formation_energy_eV_per_atom": -0.471, "structure_is_from": "the Materials Project"}], "energy_above_that_mixture_meV_per_atom": 12}, "notes_on_the_results": {"notes": ["Through its 6 Se, Ti shares edges with 2 Ti and 4 V. Through its 6 Se, V shares edges with 4 Ti and 2 V.", "The strongest bonds, judged by their lengths, form layers, and the shortest contact between those is Se–Se at 3.61 Å.", "Another structure of this formula, one from the Materials Project in space group P2/m, lies 1 meV per atom below the crystal, which counts as a tie, and has nearly the same volume.", "The magnetic order is undecided, since the lowest states are too close to rank with confidence.", "Its electrons could fill whole bands, but these overlap the next by at least 1.13 eV."]}, "run_times": {"relaxation_and_ground_state": ["The learned potential PET-OMat, first guess at the structure, which DFT may not use (6 atoms): 11 s on 4 vCPUs (AMD EPYC).", "r²SCAN+rVV10 single point, 3 runs (6 atoms): from 8 s (240 k-points, light settings) to 14 s (240 k-points, spin-polarised, light settings) on 4 vCPUs (AMD EPYC), summing to 34 s.", "r²SCAN+rVV10 single point, 15 runs (spin-polarised, light settings): from 4 s (6 atoms, 288 k-points) to 36 s (24 atoms, 90 k-points) on 16 vCPUs (AMD EPYC), summing to 3.7 min.", "r²SCAN+rVV10 relaxation, 6 runs (spin-polarised): from 15 s (6 atoms, 288 k-points, 5 steps) to 36 s (12 atoms, 320 k-points, 5 steps) on 16 vCPUs (AMD EPYC), summing to 2.7 min.", "r²SCAN+rVV10 single point with band energies (6 atoms, 640 k-points, bands at 434 k-points, spin-polarised): 29 s on 16 vCPUs (AMD EPYC).", "Together these used 1.9 vCPU-hours."]}}